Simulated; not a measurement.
{"formula": "Y2Fe3B6", "space_group": "Cmmm", "property": "altermagnetism and spin splitting", "method": {"name": "r²SCAN", "program": "dft", "known_error": "Its classing of a given order agreed with a second analysis for all 137 antiferromagnets in our tests, so it is as sure as the calculated order and structure."}, "notes": ["The remaining notes are on the crystal's structure and ground state.", "r²SCAN puts the magnetic metals Cr, Fe and Co too low in energy beside many of their compounds, so one that has been made can seem unstable, most of all where that element is among its competing phases.", "r²SCAN can give a metal moments that are too large, or that the real one lacks, and can choose the wrong order."], "structure": {"cell": {"a": 7.62, "b": 8.949, "c": 3.481}, "sites": [["Y", "4i", 0, 0.2151, 0], ["Fe", "2c", 0.5, 0, 0.5], ["Fe", "4g", 0.292, 0, 0], ["B", "4h", 0.1195, 0, 0.5], ["B", "8q", 0.2345, 0.3469, 0.5]], "relaxed_in": "r²SCAN", "starting_structure": "a calculated one from the Alexandria database"}, "values": {"is_altermagnet": false, "largest_spin_moment_within_a_sphere_μB": 2.26}, "ground_state": {"method": "r²SCAN", "program": "dft", "energy_above_hull_meV_per_atom": 29, "magnetic_order": "antiferromagnetic"}, "notes_on_the_results": {"notes": ["In the calculated order, spins are parallel out to 3.48 Å, and opposed in all of the Fe2–Fe2 pairs at 4.45 Å and in half at 4.52 Å. An element's sites are numbered as they come in the structure. The real crystal's pattern can be another.", "It isn't an altermagnet, since a translation takes one spin's atoms to the other's, which makes the two spins' bands the same at every k-point. None of the orders that were searched is one."]}}